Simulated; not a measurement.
{"title": "On fluorinated rutile SnO₂(110), with 9.3 F per nm², one Sn atom takes 4 CH₃ in exchange for the surface's halide", "sort": "ligand exchange", "process": "A model of a step in thermal atomic layer etching. Materials and reagents are varied systematically, so this pair needn't be a known or workable etch.", "surface": "fluorinated rutile SnO₂(110), with 9.3 F per nm². The reacting atom is one of the top Sn atoms, chosen for its bonds to F. It starts with 5 O and 1 F as neighbours, of which 1 F is terminal.", "notation": "Each energy is that of its equation's right side less the left, so it's negative where energy is released. What isn't in square brackets is a gas.", "series": [{"series": "On fluorides and fluorinated surfaces, a metal atom takes 4 CH₃ in exchange for the surface's halide", "what_changes": "the surface", "here": "fluorinated rutile SnO₂(110), with 9.3 F per nm²"}, {"series": "On fluorinated rutile SnO₂(110), with 9.3 F per nm², one Sn atom takes 4 of an anionic ligand in exchange for the surface's halide", "what_changes": "the ligand", "here": "CH₃"}, {"series": "On fluorinated rutile SnO₂(110), with 9.3 F per nm², one Sn atom takes one CH₃ after another", "what_changes": "their number", "here": 4}, {"series": "On fluorides and fluorinated surfaces, a metal atom takes as many CH₃ as its valence", "what_changes": "the surface", "here": "fluorinated rutile SnO₂(110), with 9.3 F per nm²"}], "method": {"slab": "The slab was cut from the bulk crystal, with 4 trilayers, of which the lowest 2 are held. Some of the top layer's O were each exchanged for two F, at places that were sought with the learned potential PET-MAD and ranked in r²SCAN+rVV10. Its back has the same ending, which is held too. For this record DFT relaxed all but the 78 held atoms of the slab's 156 (Sn₄₈O₈₄F₂₄), in a periodic cell of 11.71 by 11.71 Å at 70° (1.29 nm²) that is 35 Å high.", "dft": "Plane-wave PAW DFT in our DFT code, with a cutoff of 570 eV (around which the plane waves fade out), the Γ point alone, Gaussian smearing of 0.02 eV and a dipole correction. Each gas is one molecule in a box, at the same cutoff. Structures were converged on r²SCAN+rVV10's own forces, to 0.03 eV/Å unless a doubt says otherwise, by our optimiser, in which a learned potential only chooses the next point. Each energy is then a single point with a search for lower electronic states, magnetic ones included. The values in HSE06-D3(BJ), rev-vdW-DF2, RPBE and ωB97M-V are such single points on r²SCAN+rVV10's structures, and not those methods' own minima or saddles. RPBE has no dispersion term, so can put a state that dispersion binds, as it does a large adsorbed molecule, far too high.", "search": "Each changed surface was searched with the potential PET-MAD-S 1.6, learned from r²SCAN without spin, with D3(BJ) added, in 432 to 768 relaxations from random starts, short hot dynamics, ligands placed anew and hops of anions. Only forms in which every ligand is whole and bonded to the reacting atom, and no other metal atom has moved by over 1.6 Å, were counted. Those counts include a deeper search, from new starts and with more moves of anions, for the surface with 3 CH₃ on its Sn atom and 3 F fewer, the surface with 4 CH₃ on its Sn atom and 4 F fewer and the surface without its Sn atom and 4 F. For the surface with 3 CH₃ on its Sn atom and 3 F fewer, DFT also relaxed a form that was found from another start. The vacancy was also searched without the limit on moves, which gained 0.1 eV at most. More starts were then made from these states' forms and their relatives' (with other ligands, or more or fewer, on this slab or a like one), and most were first relaxed and ranked with a second learned potential. Such a start led DFT to the given form of [the surface with 3 CH₃ on its Sn atom and 3 F fewer] and [the surface with 4 CH₃ on its Sn atom and 4 F fewer]. This record's counts and times leave out that ranking, and the starts that weren't kept. Molecules' shapes and spins were searched with the learned potential OrbMol-v2. DFT relaxed the lowest one or few of each, and its own lowest is given. A lower form may exist."}, "known_errors": ["This sort missed our check against the temperatures at which chlorosilanes and TiCl₄ begin to etch fluoride powders, which tests only an order. Over 17 cases, the energy of an atom's whole removal from one flat face in r²SCAN+rVV10 put 28 of 38 like pairs (74%) in the measured order, where the mark was 75% and chance gives 50%. Those cases rest on seven slabs, and no other ligand or sort of surface was tested.", "A search with twice the effort and another seed led DFT to a form of one of the changed surfaces over 0.1 eV lower in 11 of 46 repeated cases (by up to 1.33 eV). Those repeats were made without any deeper search. On halides, slabs with 1.5 to 2.1 times the atoms changed 12 cases' energies by 0.076 eV on average (2.1% of their mean size), and by at most 0.22. VASP, on the same structures and where it found the same total moments, changed 26 cases' energies by 0.035 eV on average (1.3% of their mean size), and by at most 0.18. A finer k-mesh changed 24 cases' energies by 0.007 eV on average (0.2% of their mean size), and by at most 0.08.", "With two or more ligands on the atom, one search alone can miss a far lower form. ", "Molecules and crystals passed our check of the changes between like cases, against measured or tabulated enthalpies, which include the vibrations that these energies lack. r²SCAN+rVV10's mean errors, with their shares of the enthalpies' mean size, were 0.17 eV (5%) for 19 sublimations of halides, 0.10 eV (9%) for 13 gaseous dimers and adducts, 0.31 eV (33%) for 9 gas reactions that each exchange two to four F for Cl (half of it from InF₃ alone) and 0.33 eV (35%) for 4 reactions that form gaseous acetylacetonates. In the first two groups its values mostly lie above the enthalpies. On r²SCAN+rVV10's structures the four shares were 4, 8, 50 and 52% in HSE06-D3(BJ); 11, 10, 39 and 46% in rev-vdW-DF2; 43, 42, 41 and 53% in RPBE; 4, 5, 35 and 24% in ωB97M-V.", "Energies are electronic ones, extrapolated to no smearing, with no zero-point, thermal or entropy terms and no spin–orbit coupling. They hold for this slab and coverage, and the slab's size wasn't varied for this case.", "These are differences between minima. No barrier was calculated, nor any decomposition of the ligands, and each gas is the one written molecule, though some would condense or form larger ones."], "doubts": ["Binding on this face changes with the number of layers. On the bare slab, split water is bound about 0.1 eV (6%) more weakly than with five or six.", "Some of these results are doubtful; see the notes after them."], "values": [{"quantity": "energy to take up the last ligand from its acid", "definition": "[the surface with 3 CH₃ on its Sn atom and 3 F fewer] + CH₄ → [the surface with 4 CH₃ on its Sn atom and 4 F fewer] + HF", "eV": {"r²SCAN+rVV10": 2.28, "HSE06-D3(BJ)": 2.09, "rev-vdW-DF2": 1.98, "RPBE": 1.83, "ωB97M-V": 2.29}, "agreement": "The 4 methods with dispersion agree on the sign, and span 0.31 eV, or 14% of r²SCAN+rVV10's value. RPBE, without dispersion, has the same sign as r²SCAN+rVV10."}, {"quantity": "energy for the atom to leave with its ligands", "definition": "[the surface with 4 CH₃ on its Sn atom and 4 F fewer] → [the surface without its Sn atom and 4 F] + Sn(CH₃)₄", "eV": {"r²SCAN+rVV10": 1.43, "HSE06-D3(BJ)": 1.53, "rev-vdW-DF2": 1.23, "RPBE": 0.21, "ωB97M-V": 1.4}, "agreement": "The 4 methods with dispersion agree on the sign, and span 0.30 eV, or 21% of r²SCAN+rVV10's value. RPBE, without dispersion, has the same sign as r²SCAN+rVV10."}, {"quantity": "energy for the atom to leave as its plain halide", "definition": "[the starting surface] → [the surface without its Sn atom and 4 F] + SnF₄", "eV": {"r²SCAN+rVV10": 5.96, "HSE06-D3(BJ)": 5.73, "rev-vdW-DF2": 4.69, "RPBE": 2.67, "ωB97M-V": 5.98}, "agreement": "The 4 methods with dispersion agree on the sign, and span 1.29 eV, or 22% of r²SCAN+rVV10's value. RPBE, without dispersion, has the same sign as r²SCAN+rVV10."}, {"quantity": "energy of the whole removal from this site", "definition": "[the starting surface] + 4 CH₄ → [the surface without its Sn atom and 4 F] + Sn(CH₃)₄ + 4 HF", "eV": {"r²SCAN+rVV10": 9.3, "HSE06-D3(BJ)": 8.44, "rev-vdW-DF2": 7.72, "RPBE": 5.83, "ωB97M-V": 8.91}, "agreement": "The 4 methods with dispersion agree on the sign, and span 1.58 eV, or 17% of r²SCAN+rVV10's value. RPBE, without dispersion, has the same sign as r²SCAN+rVV10."}, {"quantity": "energy to take up the last ligand from another reagent", "definition": "[the surface with 3 CH₃ on its Sn atom and 3 F fewer] + Al(CH₃)₃ → [the surface with 4 CH₃ on its Sn atom and 4 F fewer] + AlF(CH₃)₂", "eV": {"r²SCAN+rVV10": 0.11, "HSE06-D3(BJ)": 0.05, "rev-vdW-DF2": -0.13, "ωB97M-V": 0.18}}, {"quantity": "energy of the whole removal from this site by that reagent", "definition": "[the starting surface] + 4 Al(CH₃)₃ → [the surface without its Sn atom and 4 F] + Sn(CH₃)₄ + 4 AlF(CH₃)₂", "eV": {"r²SCAN+rVV10": 0.62, "HSE06-D3(BJ)": 0.29, "rev-vdW-DF2": -0.69, "RPBE": -2.41, "ωB97M-V": 0.45}, "agreement": "The 4 methods with dispersion disagree on the sign, and span 1.31 eV, at least twice the size of r²SCAN+rVV10's value. RPBE, without dispersion, has the opposite sign to r²SCAN+rVV10."}], "notes": ["In the search for the surface with 3 CH₃ on its Sn atom and 3 F fewer, the learned potential met a form 2.64 eV below the given one, in which a ligand broke up or bonded to another atom than a metal's, and which DFT didn't calculate. That form was passed over, so the state may be metastable.", "With 3 CH₃, 2 of the surface's own O have changed site. That state's energy includes this, on which the methods can differ much.", "With 3 CH₃, the Sn atom has moved 5.4 Å from its site, and is already partly removed.", "In the search for the surface with 4 CH₃ on its Sn atom and 4 F fewer, the learned potential met a form 1.76 eV below the given one, in which a ligand broke up or bonded to another atom than a metal's, and which DFT didn't calculate. That form was passed over, so the state may be metastable.", "With 4 CH₃, 2 of the surface's own O have changed site. That state's energy includes this, on which the methods can differ much.", "With 4 CH₃, the Sn atom has moved 7.4 Å from its site, and is already partly removed."], "states": {"about": "All of these are r²SCAN+rVV10's, unless a key names another method. An atom's number is its place in the cell, and a bonded neighbour is any atom within about 1.3 times the sum of the covalent radii. A slab's gap and edges are those of the whole thin slab at its k-points, surface states and underside included, so they aren't the material's own. Where a molecule has no bound empty level, its LUMO is a state of its box. The dipole is the whole cell's, and is positive where its positive end is on top. Numbers differ from state to state. Positions are those of the reacting atom, its ligands and their bonded neighbours, or of the atoms around a vacancy, with the vacuum along +z.", "each": [{"state": "the starting surface", "formula": "Sn₄₈O₈₄F₂₄", "bonded_neighbours_Å": {"Sn139": "F151 1.90, O109 2.09, O123 2.09, O131 2.09, O127 2.09, O121 2.09"}, "bonds_that_tie_it_to_the_surface_Å": {"Sn139": [2.09, 2.09, 2.09, 2.09, 2.09]}, "bader_charges_e": {"Sn139": 2.65}, "gap_eV": {"r²SCAN+rVV10": 2.17, "HSE06-D3(BJ)": 3.29}, "band_edges_from_the_vacuum_eV": {"r²SCAN+rVV10": {"highest_filled": -9.93, "lowest_empty": -7.76}, "HSE06-D3(BJ)": {"highest_filled": -10.93, "lowest_empty": -7.64}}, "dipole_e_Å": -0.01, "positions_Å": "O109 7.16 0.92 16.07; O121 9.24 0.74 18.04; O123 6.62 -1.09 18.04; O127 5.08 1.10 18.04; O131 7.70 2.94 18.04; Sn139 7.16 0.92 18.15; F151 7.16 0.92 20.05"}, {"state": "the surface with 3 CH₃ on its Sn atom and 3 F fewer", "formula": "Sn₄₈C₃H₉O₈₄F₂₁", "other_starts_relaxed_by_dft_lie_higher_by_eV": [0.08, 0.21, 0.35, 0.5, 0.5, 0.66], "bonded_neighbours_Å": {"Sn139": "O127 2.08, C158 2.13, C154 2.13, C162 2.15"}, "bonds_that_tie_it_to_the_surface_Å": {"Sn139": [2.08]}, "ligands'_bonds_to_metal_atoms_Å": ["CH₃: C154–Sn139 2.13", "CH₃: C158–Sn139 2.13", "CH₃: C162–Sn139 2.15"], "rise_from_its_starting_place_Å": 3.22, "bader_charges_e": {"Sn139": 1.75, "C154": -0.41, "C158": -0.42, "C162": -0.43, "sum over the ligands": -0.93}, "gap_eV": {"r²SCAN+rVV10": 1.82, "HSE06-D3(BJ)": 2.62}, "dipole_e_Å": 1.68}, {"state": "the surface with 4 CH₃ on its Sn atom and 4 F fewer", "formula": "Sn₄₈C₄H₁₂O₈₄F₂₀", "other_starts_relaxed_by_dft_lie_higher_by_eV": [0.55, 0.6, 0.6, 1.47], "bonded_neighbours_Å": {"Sn139": "C153 2.13, C157 2.14, C161 2.14, C165 2.34"}, "bonds_that_tie_it_to_the_surface_Å": {"Sn139": "none"}, "ligands'_bonds_to_metal_atoms_Å": ["CH₃: C153–Sn139 2.13", "CH₃: C157–Sn139 2.14", "CH₃: C161–Sn139 2.14", "CH₃: C165–Sn139 2.34, C165–Sn142 2.25"], "rise_from_its_starting_place_Å": 4.38, "bader_charges_e": {"Sn139": 1.62, "C153": -0.43, "C157": -0.41, "C161": -0.4, "C165": -0.65, "sum over the ligands": -1.25}, "gap_eV": {"r²SCAN+rVV10": 1.83, "HSE06-D3(BJ)": 2.9}, "band_edges_from_the_vacuum_eV": {"r²SCAN+rVV10": {"highest_filled": -6.48, "lowest_empty": -4.65}, "HSE06-D3(BJ)": {"highest_filled": -7.35, "lowest_empty": -4.46}}, "dipole_e_Å": 2.25, "positions_Å": "Sn139 10.05 -4.26 22.53; Sn142 11.04 -4.62 18.11; C153 8.13 -3.41 22.22; H154 7.57 -3.40 23.16; H155 8.24 -2.39 21.85; H156 7.58 -3.99 21.48; C157 10.10 -6.31 23.16; H158 11.12 -6.69 23.09; H159 9.45 -6.88 22.49; H160 9.75 -6.40 24.18; C161 11.55 -2.98 23.35; H162 12.43 -3.55 23.61; H163 11.82 -2.24 22.60; H164 11.16 -2.47 24.23; C165 10.89 -4.48 20.35; H166 10.36 -3.53 20.23; H167 11.94 -4.44 20.64; H168 10.33 -5.41 20.40"}, {"state": "CH₄", "formula": "CH₄", "bonded_neighbours_Å": {"H1": "C2 1.09"}, "bader_charges_e": {"H1": -0.01, "C2": 0.02}}, {"state": "HF", "formula": "HF", "bonded_neighbours_Å": {"H1": "F2 0.92"}, "bader_charges_e": {"H1": 0.72, "F2": -0.72}}, {"state": "the surface without its Sn atom and 4 F", "formula": "Sn₄₇O₈₄F₂₀", "other_starts_relaxed_by_dft_lie_higher_by_eV": [0.21, 0.46], "bonded_neighbours_Å": {"O109": "Sn85 1.97, Sn90 1.98", "O121": "Sn135 1.94, Sn143 1.95", "O131": "Sn136 1.94, Sn143 1.95", "O123": "Sn139 1.95, Sn133 1.95", "O127": "Sn139 1.95, Sn134 1.95", "Sn139": "O123 1.95, O127 1.95, O110 2.01, O126 2.16, O129 2.16", "Sn143": "O131 1.95, O121 1.95, O111 2.01, O122 2.11, O132 2.11", "Sn133": "O123 1.95, O128 2.04, O117 2.05, O115 2.06, F144 2.09, F149 2.15"}, "gap_eV": {"r²SCAN+rVV10": 1.68, "HSE06-D3(BJ)": 2.74}, "dipole_e_Å": 1.01, "positions_Å": "O109 7.17 0.92 16.01; O121 9.44 0.78 18.42; O123 6.51 -1.29 18.44; O127 4.86 1.07 18.44; O131 7.81 3.11 18.42; Sn133 7.75 -2.73 18.02; Sn139 4.66 -0.83 18.03; Sn143 9.67 2.67 18.02"}, {"state": "Sn(CH₃)₄", "formula": "SnC₄H₁₂", "bonded_neighbours_Å": {"Sn1": "C14 2.15, C6 2.15, C10 2.15, C2 2.15"}, "bader_charges_e": {"Sn1": 1.61, "C2": -0.39, "C6": -0.39, "C10": -0.39, "C14": -0.39}, "homo_lumo_gap_eV": {"r²SCAN+rVV10": 6.39, "HSE06-D3(BJ)": 6.62}, "positions_Å": "Sn1 8.67 8.25 9.00; C2 9.98 7.96 10.68; H3 10.98 8.34 10.45; H4 9.60 8.49 11.55; H5 10.06 6.90 10.92; C6 6.70 7.53 9.50; H7 6.03 7.64 8.65; H8 6.74 6.47 9.77; H9 6.29 8.09 10.34; C10 8.56 10.34 8.51; H11 7.89 10.50 7.67; H12 8.20 10.91 9.37; H13 9.55 10.72 8.24; C14 9.42 7.16 7.30; H15 9.51 6.10 7.54; H16 8.75 7.27 6.45; H17 10.41 7.53 7.02"}, {"state": "SnF₄", "formula": "SnF₄", "bonded_neighbours_Å": {"Sn1": "F5 1.88, F4 1.88, F2 1.88, F3 1.88"}, "bader_charges_e": {"Sn1": 2.72, "F5": -0.68}}, {"state": "Al(CH₃)₃", "formula": "AlC₃H₉", "bonded_neighbours_Å": {"Al1": "C2 1.95, C10 1.95, C6 1.95"}, "bader_charges_e": {"Al1": 2.35, "C10": -0.75}}, {"state": "AlF(CH₃)₂", "formula": "AlC₂H₆F", "bonded_neighbours_Å": {"Al1": "F2 1.66, C3 1.94, C7 1.94"}, "bader_charges_e": {"Al1": 2.41, "F2": -0.89, "C7": -0.77}}]}, "notes_on_the_results": {"doubts": ["In the surface with 4 CH₃ on its Sn atom and 4 F fewer no anion ties that atom to the surface, and SnC₄H₁₂ is held as a cation, with a Bader charge of +0.4. So that state is an ion pair, and not an adsorbed neutral molecule."]}, "run_times": ["r²SCAN+rVV10 relaxation in our DFT code, with the learned potential PET-MAD choosing the steps, 18 runs (151 to 168 atoms): 72 to 601 s each on 16 vCPUs (AMD EPYC, AMD EPYC 9755, Intel Xeon).", "r²SCAN+rVV10 single point in our DFT code, with a search for lower electronic states, 18 runs (151 to 168 atoms): 98 to 621 s each on 16 vCPUs (AMD EPYC, AMD EPYC 9755, Intel Xeon).", "search for low forms with the learned potential PET-MAD and D3(BJ), 12 runs (151 to 168 atoms): 804 to 5,797 s each on 16 vCPUs (AMD EPYC, Intel Xeon).", "search for low forms with the learned potential PET-MAD and D3(BJ) (156 atoms): 2,001 s on 32 vCPUs (Intel Xeon).", "rev-vdW-DF2 single point in our DFT code, with a search for lower electronic states, 5 runs (151 to 168 atoms): 67 to 197 s each on 16 vCPUs (AMD EPYC, AMD EPYC 9755, Intel Xeon).", "RPBE single point in our DFT code, with a search for lower electronic states, 5 runs (151 to 168 atoms): 55 to 172 s each on 16 vCPUs (AMD EPYC, AMD EPYC 9755, Intel Xeon).", "HSE06-D3(BJ) single point in our DFT code, with a search for lower electronic states (156 atoms): 15 s on one H200.", "ωB97M-V single point in our DFT code, with a search for lower electronic states (156 atoms): 35 s on one H200.", "HSE06-D3(BJ) single point in our DFT code, with a search for lower electronic states, 2 runs (165 to 168 atoms): 21 to 32 s each on one H100.", "ωB97M-V single point in our DFT code, with a search for lower electronic states, 2 runs (165 to 168 atoms): 43 to 55 s each on one H100.", "search for a molecule's low forms with the learned potential OrbMol-v2, 6 runs (2 to 17 atoms): 12 to 56 s each on 8 vCPUs (AMD EPYC).", "r²SCAN+rVV10 relaxation of a molecule in our DFT code, with the learned potential OrbMol-v2 choosing the steps, 6 runs (2 to 17 atoms): 12 to 38 s each on 16 vCPUs (AMD EPYC).", "r²SCAN+rVV10 single point of a molecule in our DFT code, with a search for lower electronic states, 6 runs (2 to 17 atoms): 32 to 147 s each on 8 vCPUs (AMD EPYC, AMD EPYC 9755).", "rev-vdW-DF2 single point of a molecule in our DFT code, with a search for lower electronic states, 6 runs (2 to 17 atoms): 18 to 106 s each on 8 vCPUs (AMD EPYC, AMD EPYC 9755).", "RPBE single point of a molecule in our DFT code, with a search for lower electronic states, 6 runs (2 to 17 atoms): 9 to 48 s each on 8 vCPUs (AMD EPYC, AMD EPYC 9755).", "HSE06-D3(BJ) single point of a molecule in our DFT code, with a search for lower electronic states, 4 runs (2 to 13 atoms): 19 to 41 s each on 8 vCPUs (AMD EPYC).", "ωB97M-V single point of a molecule in our DFT code, with a search for lower electronic states, 2 runs (2 to 5 atoms): 66 to 72 s each on 8 vCPUs (AMD EPYC).", "HSE06-D3(BJ) single point in our DFT code, with a search for lower electronic states, 2 runs (151 atoms): 732 to 964 s each on 16 vCPUs (AMD EPYC, Intel Xeon).", "ωB97M-V single point in our DFT code, with a search for lower electronic states, 2 runs (151 atoms): 1,204 to 1,850 s each on 16 vCPUs (AMD EPYC, Intel Xeon).", "HSE06-D3(BJ) single point of a molecule in our DFT code, with a search for lower electronic states (17 atoms): 37 s on 16 vCPUs (AMD EPYC).", "ωB97M-V single point of a molecule in our DFT code, with a search for lower electronic states (17 atoms): 197 s on 16 vCPUs (Intel Xeon).", "HSE06-D3(BJ) single point of a molecule in our DFT code, with a search for lower electronic states (5 atoms): 10 s on one H200.", "ωB97M-V single point of a molecule in our DFT code, with a search for lower electronic states, 3 runs (5 to 13 atoms): 13 to 19 s each on one H200.", "a run of our DFT code that needed more memory, 2 runs (10 to 13 atoms): 31 to 49 s each on 8 vCPUs (AMD EPYC)."]}